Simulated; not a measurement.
{"formula": "ZrW2O8", "space_group": "P2_13", "property": "point defect", "of": {"defect": "Cl on O's site", "site": ["O", "4a", 0.484, 0.484, 0.484]}, "method": {"name": "r²SCAN supercell at one k-point, searched from several starting structures in PBEsol, relaxed in VASP, given its energies by single points in our DFT code, corrected for its size, and set against HSE06's band edges", "program": "VASP 6.6.1 for the supercells' structures, with our DFT code for their energies, our DFT code for the band edges and the permittivity, and pydefect 0.10.1 for the correction", "known_error": "Twenty donors' levels were 0.15 eV from measured ones on average, but the seven deeper than 0.1 eV were 0.4 off and the worst 1.4; formation energies were 0.5 eV off for Schottky and Frenkel pairs, nearly all in halides, and a like calculation of neutral oxygen vacancies was 0.8 eV off. All those tests but the oxygen vacancies' had VASP's energies for the supercells, and not our DFT code's. The cells weren't relaxed again in our DFT code, which would usually change the energies only slightly. A capture's relaxation and emission peak are more sensitive to that."}, "notes": ["Each charge's spin was chosen at a k-point that splits degenerate levels, and in PBEsol unless another came close there, so a higher one may be the true one. Only the nearest neighbours are listed, so longer bonds may be left out. In such a compound of W, HSE06's gap may be too wide as well as too narrow, and the levels' depths err with it. The edges' error also passes into the formation energies of charged states, and of those with a shallow or localised carrier.", "The remaining notes are on the crystal's structure and ground state.", "In a wide-gap oxide of Ti, V, Nb, Ta, Mo or W, the gap in r²SCAN is typically 0 to 15% below the measured edge of absorption, by our tests."], "caution": "Some of these results are doubtful; see the notes after them.", "values": {"host_band_gap_eV": 5.18, "stable_charges": [1, 0], "further_charges_may_be_stable": true, "transition_levels": [{"charges": "+1/0", "above_valence_band_eV": 3.97, "below_conduction_band_eV": 1.21}], "formation_energy_with_fermi_level_at_valence_band_top_eV": {"+1": -2.97, "0": 1.0}, "formation_energy_with_fermi_level_in_mid_gap_eV": -0.38, "growth_for_these_energies": {"favours_the_defect": "most", "chemical_potentials_from_elements_at_0_K_eV": {"Cl": -1.2, "O": -2.29}, "in_equilibrium_with": ["the phases into which the crystal would decompose, in its place", "Cl₂ gas at 1000 K and 1 bar", "solid WO₃ from the Materials Project", "solid W₉O₂₆ (structure by analogy)"]}, "unpaired_electrons": {"+1": 0, "0": 1}, "capture_of_a_carrier": {"charge_before": 0, "captures": "hole", "zero_phonon_line_eV": 3.97, "relaxation_energy_eV": 0.81, "mean_phonon_energy_meV": 99, "huang_rhys_factor": 8.2, "classical_barrier_to_nonradiative_capture_eV": 3.09, "emission_peak_if_radiative_eV": 3.16, "emission_width_at_300_K_eV": 0.68}}, "structure": {"cell": {"a": 9.21}, "sites": [["Zr", "4a", 0.2516, 0.2516, 0.2516], ["W", "4a", 0.5914, 0.5914, 0.5914], ["W", "4a", 0.8497, 0.8497, 0.8497], ["O", "4a", 0.484, 0.484, 0.484], ["O", "4a", 0.7409, 0.7409, 0.7409], ["O", "12b", 0.036, 0.8064, 0.8166], ["O", "12b", 0.0442, 0.3036, 0.188]], "relaxed_in": "r²SCAN", "starting_structure": "a measured one from the Crystallography Open Database"}, "ground_state": {"method": "r²SCAN", "program": "our DFT code", "energy_above_hull_meV_per_atom": 47, "magnetic_order": "none"}, "notes_on_the_results": {"notes": ["Charges from +1 to −1 were calculated, in a supercell of 88 atoms whose images lie 13.0 Å apart. There, at one mean-value k-point, away from Γ, VASP relaxed 13 defect structures with PBEsol, and then, with r²SCAN, the best at each charge that the defect held. A relaxation stops, often at its first step in the second functional, once it is predicted to gain under 4 meV more in the first or 8 meV in the second, and that gain is counted. One that runs out of steps may have up to 50 meV left. The size correction (after Kumagai and Oba) uses a static permittivity of 11.5. Of three sites it is on the one that is lowest at a charge of +1, by 0.62 and 0.93 eV in PBEsol. Its other charges were started only there, and on another site its levels may differ. Of the four sites that O has, only three were calculated.", "Aligned by the mean electrostatic potential, HSE06's valence-band top lies 0.70 eV below r²SCAN's, and its conduction-band bottom 0.38 eV above r²SCAN's, whose gap is 4.11 eV with the supercell's settings. These values leave out spin–orbit coupling, which narrows the ground state's gap by 0.04 eV. Unless it is said below, a deep level stays put while those edges move, so its depth changes by that edge's shift.", "The formation energies and levels are from single points in our DFT code with r²SCAN, at the same k-point, on the structures that VASP relaxed: the perfect cell's and the defect's at charges of +1, 0 and −1. The elements' energies are our DFT code's too, as the chemical potentials are. The structures, the spins, the orbitals that decide which states count and the relaxation that follows a capture are VASP's. So are r²SCAN's own gap and band edges above, and the energy by which the perfect crystal traps a carrier, which therefore compares only roughly with the energies here.", "It isn't clear whether one of its orbitals shifts with a band edge from r²SCAN to HSE06, which leaves its acceptor level (between 4.52 and 4.90 eV above the valence-band top) unsettled.", "At a charge of +1, it has 1 W at 2.28 Å, where O had 1 W at 1.71 Å. At a charge of 0, with one unpaired electron and 68% of the atoms' spin on one W, it has 1 W at 2.32 Å, where O had 1 W at 1.71 Å. At a charge of −1, with two unpaired electrons and 56% of the atoms' spin on one W, it has 1 W at 2.36 Å, where O had 1 W at 1.71 Å.", "These energies put the crystal 47 meV per atom above its competing phases of other formulas, so it is taken as level with them, which narrows the chemical potentials' range or fixes them.", "At a charge of 0 the defect can capture a hole from the valence-band top, which frees 3.97 eV. The atoms then move, by 1.9 amu^½ Å in mass-weighted distance, and give 0.81 eV to phonons, so the emission peaks at 3.16 eV. Of that relaxation, 0.31 eV is the correction for the cell's size, mostly for the ions' polarisation beyond it. The motion and its forces are only those within the cell. By the forces that set off that motion, the phonons' mean energy is 99 meV, and so the Huang–Rhys factor is 8.2. That makes the band 0.67 eV wide at half its height in the cold, and 0.68 eV at 300 K. The two states' parabolas cross 3.1 eV up, which is the classical barrier to capture without light. Any error in HSE06's gap passes into these energies. Stiff modes rule the phonons' mean energy, so the Huang–Rhys factor is a lower bound. The hole is taken from its band's edge, though by this method it first traps itself in this crystal, by 1.04 eV, which would lower the zero-phonon line by as much. In our tests in GaN, this method's emission peaks were 0.15 to 0.9 eV too low.", "At a charge of −1, but for the move of the conduction-band bottom to HSE06's, electrons are bound hardly more deeply than in the perfect crystal, if at all, and may lie on the host. So that charge isn't counted. Whether a charge more negative than 0 is stable isn't known, since that turns on an energy that this method can't give.", "These numbers aren't settled, and are only for information. With the Fermi level at the valence-band top, the formation energy came out at 5.52 eV at a charge of −1. Counted from the valence-band top, the runs put the level (0/−1) at 4.52 eV.", "Cl₂ and O₂ are taken as no richer than at 1000 K and 1 bar, and all else is at 0 K. With the Fermi level less than 2.97 eV above the valence-band top its energy is below zero, so it would form until it had pushed the Fermi level back. The supercell's shape and volume were held, and the strain around this Cl reaches its images, so the formation energies may be too high or too low.", "The remaining notes are on the crystal's structure and ground state.", "Another structure of this formula, one built by analogy with a form of ZrMo₂O₈, in space group C2/m, lies 5 meV per atom below the crystal."]}, "run_times": {"this_property": ["Our DFT code, HSE06 single point with band energies (44 atoms, 2×2×2 k-mesh, bands at 1 k-point): 3.4 min on 16 vCPUs (AMD EPYC).", "Our DFT code, r²SCAN single point with band energies (44 atoms, 32 k-points, bands at 4 k-points): 14 s on 16 vCPUs (AMD EPYC).", "Our DFT code, r²SCAN DFPT Γ-point phonons, permittivity and Born charges with their ground state (44 atoms, 3×3×3 k-mesh, further k-points of its own for the field's response): 4.0 min on 16 vCPUs (AMD EPYC).", "pydefect, finite-size charge corrections, 15 runs: 2 to 3 s each on 4 vCPUs (AMD EPYC), summing to 32 s.", "Our DFT code, r²SCAN single point, 4 runs (88 atoms, 1 k-point): from 53 s (charged cell) to 88 s on 4 vCPUs (Intel Xeon), summing to 4.8 min.", "Its runs, timed or not, include those on the perfect crystal, and any on an element, but not those behind its hull of competing phases."]}}